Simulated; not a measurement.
{"formula": "ZnS2", "space_group": "Pa-3", "property": "formation and cohesive energy", "units": {"formation energy": "eV per atom", "cohesive energy": "eV per atom"}, "notes": ["These energies are for 0 K, without zero-point motion, and without spin–orbit coupling unless their method names it.", "The starting structure is a calculated one from the Materials Project, with 12 atoms in the primitive cell.", "A method without structure_from relaxed the crystal itself. Its time sums all of its runs on this crystal, with any search of magnetic orders. A method with structure_from starts from that ground state, whose runs its time leaves out, and so does one with relaxed_again_from, which then relaxes the crystal by its own method. Runs on elements and free atoms, which many crystals share, are mostly left out too. Machines differ, so like runs' times can differ severalfold. K-points are counted before symmetry."], "calculated": {"the local density approximation": [{"method": "LDA", "program": "our DFT code", "notes": ["Its PAW files were made for PBE, and in tests two programs' LDA formation energies typically differed by 0.01 eV per atom, and by 0.02 in oxides."], "values": {"formation energy": -0.47}, "vCPU_hours": 0.028, "longest_run": "Our DFT code, LDA single point (12 atoms, 250 k-points): 5 s on 4 vCPUs (AMD EPYC)"}], "GGAs": [{"method": "BLYP", "program": "our DFT code", "values": {"formation energy": -0.335}, "vCPU_hours": 0.026, "longest_run": "Our DFT code, BLYP relaxation (12 atoms, 54 k-points, 6 steps): 5 s on 4 vCPUs (AMD EPYC)"}, {"method": "PBE", "program": "VASP 6.6.1", "values": {"formation energy": -0.369}}, {"method": "PBE", "program": "our DFT code", "values": {"formation energy": -0.373}, "vCPU_hours": 0.026, "longest_run": "Our DFT code, PBE single point (12 atoms, 54 k-points, spin-polarised): 5 s on 4 vCPUs (AMD EPYC)"}, {"method": "PBEsol", "program": "our DFT code", "values": {"formation energy": -0.437}, "vCPU_hours": 0.026, "longest_run": "Our DFT code, PBEsol single point with band energies (12 atoms, 54 k-points, bands at 32 k-points): 6 s on 4 vCPUs (Intel Xeon)"}, {"method": "PBEsol", "program": "VASP 6.6.1", "values": {"formation energy": -0.434}}, {"method": "revPBE", "program": "our DFT code", "values": {"formation energy": -0.294}, "vCPU_hours": 0.026, "longest_run": "Our DFT code, revPBE relaxation (12 atoms, 54 k-points, 5 steps): 5 s on 4 vCPUs (AMD EPYC)"}, {"method": "RPBE", "program": "our DFT code", "values": {"formation energy": -0.283}, "vCPU_hours": 0.036, "longest_run": "Our DFT code, RPBE single point with band energies (12 atoms, 54 k-points, bands at 32 k-points): 10 s on 4 vCPUs (AMD EPYC)"}], "GGAs with dispersion forces": [{"method": "BEEF-vdW", "program": "VASP 6.6.1", "values": {"formation energy": -0.385}}, {"method": "optB86b-vdW", "program": "VASP 6.6.1", "values": {"formation energy": -0.463}}, {"method": "optB88-vdW", "program": "VASP 6.6.1", "values": {"formation energy": -0.474}}, {"method": "PBE+D3", "program": "our DFT code", "values": {"formation energy": -0.453}, "vCPU_hours": 0.028, "longest_run": "Our DFT code, PBE+D3 single point (12 atoms, 54 k-points, spin-polarised): 5 s on 4 vCPUs (AMD EPYC)"}, {"method": "rev-vdW-DF2", "program": "VASP 6.6.1", "values": {"formation energy": -0.463}}, {"method": "revPBE+D3", "program": "our DFT code", "values": {"formation energy": -0.488}, "vCPU_hours": 0.034, "longest_run": "Our DFT code, revPBE+D3 single point (12 atoms, 250 k-points): 7 s on 4 vCPUs (Intel Xeon)"}, {"method": "rVV10", "program": "VASP 6.6.1", "values": {"formation energy": -0.445}}, {"method": "vdW-DF-cx", "program": "VASP 6.6.1", "values": {"formation energy": -0.465}}, {"method": "vdW-DF2", "program": "VASP 6.6.1", "values": {"formation energy": -0.439}}, {"method": "vdW-DF3-opt2", "program": "VASP 6.6.1", "values": {"formation energy": -0.47}}], "meta-GGAs": [{"method": "LAK", "program": "VASP 6.6.1", "values": {"formation energy": -0.536}}, {"method": "MS2", "program": "VASP 6.6.1", "values": {"formation energy": -0.404}}, {"method": "OFR2", "program": "VASP 6.6.1", "notes": ["In our tests this functional took one or more elements, which it isn't run on, to energies that seem too low by over 0.1 eV per atom. A compound could do the same."], "values": {"formation energy": -0.467}}, {"method": "revTPSS", "program": "VASP 6.6.1", "notes": ["In our tests this functional took one or more elements, which it isn't run on, to energies that seem too low by over 0.1 eV per atom. A compound could do the same."], "values": {"formation energy": -0.377}}, {"method": "r²SCAN", "program": "our DFT code", "values": {"formation energy": -0.51, "cohesive energy": 2.97}, "vCPU_hours": 0.038, "longest_run": "Our DFT code, r²SCAN relaxation (12 atoms, 54 k-points, 5 steps): 10 s on 4 vCPUs (AMD EPYC)"}, {"method": "r²SCAN", "program": "VASP 6.6.1", "values": {"formation energy": -0.512, "cohesive energy": 2.95}}, {"method": "r²SCAN", "program": "ABINIT 10.8.3", "values": {"formation energy": -0.513}}, {"method": "r²SCAN+D3", "program": "our DFT code", "values": {"formation energy": -0.534}, "vCPU_hours": 0.038, "longest_run": "Our DFT code, r²SCAN+D3 single point (12 atoms, 250 k-points): 7 s on 4 vCPUs (Intel Xeon)"}, {"method": "r²SCAN+D4", "program": "our DFT code", "values": {"formation energy": -0.539}, "vCPU_hours": 0.031, "longest_run": "Our DFT code, r²SCAN+D4 single point with band energies (12 atoms, 54 k-points, bands at 32 k-points): 6 s on 4 vCPUs (AMD EPYC)"}, {"method": "r²SCAN+rVV10", "program": "our DFT code", "values": {"formation energy": -0.537, "cohesive energy": 3.15}, "vCPU_hours": 0.033, "longest_run": "Our DFT code, r²SCAN+rVV10 single point (12 atoms, 54 k-points, spin-polarised): 6 s on 4 vCPUs (AMD EPYC)"}, {"method": "r²SCAN-L", "program": "VASP 6.6.1", "notes": ["In our tests this functional took one or more elements, which it isn't run on, to energies that seem too low by over 0.1 eV per atom. A compound could do the same."], "values": {"formation energy": -0.484}}, {"method": "SCAN", "program": "VASP 6.6.1", "values": {"formation energy": -0.484}}], "hybrid functionals": [{"method": "B3LYP", "program": "our DFT code", "values": {"formation energy": -0.451}, "vCPU_hours": 0.3, "longest_run": "Our DFT code, B3LYP relaxation (12 atoms, 32 k-points, 5 steps): 38 s on 16 vCPUs (Intel Xeon)"}, {"method": "HSE06", "program": "our DFT code", "values": {"formation energy": -0.49}, "vCPU_hours": 0.32, "longest_run": "Our DFT code, HSE06 relaxation (12 atoms, 32 k-points, 5 steps): 50 s on 16 vCPUs (Intel Xeon)"}, {"method": "HSE06", "program": "VASP 6.6.1", "values": {"formation energy": -0.477}}, {"method": "HSE06+D3", "program": "our DFT code", "values": {"formation energy": -0.563}, "vCPU_hours": 0.16, "longest_run": "Our DFT code, HSE06+D3 relaxation (12 atoms, 32 k-points, 4 steps): 16 s on 16 vCPUs (AMD EPYC)"}, {"method": "HSEsol", "program": "our DFT code", "values": {"formation energy": -0.537}, "vCPU_hours": 0.34, "longest_run": "Our DFT code, HSEsol relaxation (12 atoms, 32 k-points, 4 steps): 43 s on 16 vCPUs (AMD EPYC)"}, {"method": "PBE0", "program": "our DFT code", "values": {"formation energy": -0.496}, "vCPU_hours": 0.56, "longest_run": "Our DFT code, PBE0 relaxation (12 atoms, 32 k-points, 5 steps): 64 s on 16 vCPUs (Intel Xeon)"}, {"method": "r²SCAN0", "program": "our DFT code", "values": {"formation energy": -0.589}, "vCPU_hours": 0.33, "longest_run": "Our DFT code, r²SCAN0 relaxation (12 atoms, 32 k-points, 4 steps): 33 s on 16 vCPUs (Intel Xeon)"}, {"method": "r²SCANh", "program": "our DFT code", "values": {"formation energy": -0.542}, "vCPU_hours": 0.29, "longest_run": "Our DFT code, r²SCANh relaxation (12 atoms, 32 k-points, 3 steps): 41 s on 16 vCPUs (Intel Xeon)"}]}, "without_a_value": [{"methods": ["AM05 in VASP"], "why": "It ran, and gave no value of this that we count. Its report says: Elemental S couldn't be calculated in AM05, so there is no formation energy."}]}